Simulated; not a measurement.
{"formula": "Sb2S3", "space_group": "Pnma", "property": "spin–orbit splittings at the band edges", "method": {"name": "r²SCAN with spin–orbit coupling", "program": "our DFT code", "known_error": "In our tests on 11 semiconductors with no atom heavier than tellurium, r²SCAN's split-off energies were typically 5% under the measured ones (in Carrier and Wei, arXiv:cond-mat/0403409), while its gaps are usually too narrow, and its spin splittings have had only one test against measurement (Sakano et al., arXiv:1205.3005)."}, "notes": ["The bands, and so the gap, were made self-consistent with spin–orbit coupling, with no atom moved.", "The crystal has an inversion, which with time reversal keeps every level twofold, so no band's spins are split.", "Coordinates of k are in the reciprocal axes of the conventional cell.", "The remaining notes are on the crystal's structure and ground state.", "The gap in r²SCAN+rVV10 is typically 20 to 30% too narrow, by our tests."], "caution": "The crystal's structure or ground state is in some doubt; see the notes after the results.", "structure": {"cell": {"a": 11.479, "b": 3.842, "c": 11.214}, "sites": [["Sb", "4c", 0.0289, 0.25, 0.1732], ["Sb", "4c", 0.3526, 0.25, 0.965], ["S", "4c", 0.0496, 0.25, 0.6223], ["S", "4c", 0.2046, 0.25, 0.3091], ["S", "4c", 0.376, 0.25, 0.5608]], "relaxed_in": "r²SCAN+rVV10", "starting_structure": "a measured one from the Crystallography Open Database"}, "values": {"r²SCAN_gap_without_the_coupling_eV": 1.5, "r²SCAN_gap_with_the_coupling_eV": 1.43, "valence_top_at": "Γ", "conduction_bottom_at": "near k = (0, 0, 0.36)", "valence_spin_splitting_meV": 0, "valence_spin_splitting_coefficient_α_eV_Å": 0, "conduction_spin_splitting_meV": 0, "conduction_spin_splitting_coefficient_α_eV_Å": 0}, "measured": ["The measured band gap is 1.7 eV, at an unstated temperature, from the onset of absorption, on a thin single-crystal flake, taken here to be of the form with space group Pnma (Yang et al., Nature Communications, 2019).", "A measured gap includes the effects of vibrations and of spin–orbit coupling, which usually narrow it, and an optical one is lower again by the exciton's binding. Where the gap is indirect, a value that isn't said to be direct or indirect may be the lowest direct gap.", "Measured: band gap 1.7 eV (orthorhombic stibnite, single crystal, optical absorption).", "Measured: band gap 1.62 eV.", "Measured: band gap 1.68 eV."], "ground_state": {"method": "r²SCAN+rVV10", "program": "our DFT code", "energy_above_hull_meV_per_atom": 0, "magnetic_order": "none"}, "notes_on_the_results": {"notes": ["Without the coupling, neither edge is a threefold level that lies clear of the other bands, so no split-off energy is given.", "The remaining notes are on the crystal's structure and ground state.", "Only estimates put some other structures of this formula higher, so one may still be lower. They rest partly on a stored DFT result in ABINIT's r²SCAN, shifted by a fit to the scale of our DFT code's r²SCAN+rVV10, and partly on a structure that a learned potential relaxed, and DFT didn't."]}, "run_times": {"this_property": ["Our DFT code, r²SCAN single point, 2 runs (20 atoms): 14 s (20 k-points) and 20 s (90 k-points) on 4 vCPUs.", "Our DFT code, r²SCAN single point with band energies (20 atoms, 20 k-points, bands at 59 k-points): 15 s on 16 vCPUs (Intel Xeon).", "Our DFT code, r²SCAN single point with band energies, 4 runs (20 atoms, 20 k-points): from 17 s (bands at 4 k-points) to 27 s (bands at 16 k-points) on 4 vCPUs (Intel Xeon), summing to 89 s.", "Our DFT code, r²SCAN+SOC single point with band energies (20 atoms, 20 k-points, with a search for the band edges): 15 min on 16 vCPUs (AMD EPYC).", "Together these used 4.2 vCPU-hours."]}}